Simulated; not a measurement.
{"formula": "La7SbBr12", "space_group": "R-3", "property": "electric field gradients and quadrupole couplings", "method": {"name": "r²SCAN+rVV10", "program": "dft", "known_error": "In our tests on 74 crystals, 83 quadrupole couplings of various elements lay typically 10% from the measured ones, and within 25% four times in five, though small ones can be far off."}, "notes": ["The gradients are for atoms at rest. Vzz is the tensor's principal value of largest size. A coupling is the size of eQVzz/h, for the isotope's tabulated quadrupole moment Q (Stone, IAEA, INDC(NDS)-0833, 2021). A site's number counts its element's sites in the structure's order.", "Spin–orbit coupling is left out, which can move the gradients at and beside Sb. In our tests it moved some heavy elements' by next to nothing, and Bi's in Bi₂Se₃ by over half."], "caution": "Some of these results are doubtful; see the notes after them.", "structure": {"cell": {"a": 15.576, "c": 10.049}, "sites": [["La", "3a", 0, 0, 0], ["La", "18f", 0.0504, 0.1752, 0.3249], ["Sb", "3b", 0, 0, 0.5], ["Br", "18f", 0.0288, 0.5938, 0.1673], ["Br", "18f", 0.0536, 0.1894, 0.8489]], "relaxed_in": "r²SCAN+rVV10", "starting_structure": "a calculated one from the Alexandria database"}, "values": {"sites": {"La1": {"Vzz_1e21_V_per_m2": 2.78, "asymmetry": 0.0, "isotope": "139La", "quadrupole_coupling_size_MHz": 13.9, "highest_NQR_line_MHz": 2.97}, "La2": {"Vzz_1e21_V_per_m2": -7.07, "asymmetry": 0.3, "isotope": "139La", "quadrupole_coupling_size_MHz": 35.2, "highest_NQR_line_MHz": 7.48}, "Sb": {"Vzz_1e21_V_per_m2": 1.11, "asymmetry": 0.0, "isotope": "121Sb", "quadrupole_coupling_size_MHz": 14.6, "highest_NQR_line_MHz": 4.38}, "Br1": {"Vzz_1e21_V_per_m2": -8.94, "asymmetry": 0.74, "Vzz_axis": "at 87° to its shortest bond (to La)", "isotope": "79Br", "quadrupole_coupling_size_MHz": 66.7, "highest_NQR_line_MHz": 36.3}, "Br2": {"Vzz_1e21_V_per_m2": -2.32, "asymmetry": 0.17, "Vzz_axis": "at 80° to its shortest bond (to La)", "isotope": "79Br", "quadrupole_coupling_size_MHz": 17.3, "highest_NQR_line_MHz": 8.71}}}, "ground_state": {"method": "r²SCAN+rVV10", "program": "dft", "energy_above_hull_meV_per_atom": 70, "magnetic_order": "none"}, "notes_on_the_results": {"notes": ["By Löwdin's projections, Br1's p orbital along the axis of Vzz holds 1.87 electrons, and the two across it 1.75 each on average; Br2's p orbital along the axis of Vzz holds 1.79 electrons, and the two across it 1.78 each on average. These counts move charge from anions to cations, so they compare only between sites with like neighbours, and to about 0.03 electron. In our tests an imbalance of under 0.2 electron followed the gradient poorly.", "At La1, La2 and Sb, a coarser mesh of k-points may change the gradient by up to a quarter, or by 0.04 × 10²¹ V/m² where it is small."]}, "run_times": {"this_property": ["r²SCAN+rVV10 single point with electric field gradients, 2 runs (20 atoms): 30 s (162 k-points) and 43 s (256 k-points) on 16 vCPUs (Intel Xeon).", "r²SCAN+rVV10 single point (20 atoms, 162 k-points): 63 s on 16 vCPUs (Intel Xeon).", "Together these used 36 vCPU-minutes."]}}